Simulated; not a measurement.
{"formula": "Tl2SbCl5", "space_group": "C2", "property": "refractive index and optical absorption", "method": {"name": "r²SCAN+rVV10 by independent particles, moved to HSE06's gap, without excitons, local fields, phonons or spin–orbit coupling", "program": "dft", "known_error": "In our tests on 54 crystals with direct gaps over 1.2 eV, it missed the refractive index measured below the gap by 3% on average, while Abbe numbers were about a quarter too high, and absorption near the edge was often only half the measured."}, "notes": ["If p, d or f levels of Tl and Sb form a band edge, spin–orbit coupling mixes them, which can shrink the spread between polarisations.", "The onsets share the error of HSE06's gap. In our tests on 150 semiconductors to which it gave 1 to 4 eV, HSE06 missed the measured gap by 0.3 eV on average, and was up to about 1 eV too narrow in ionic ones.", "In our tests on five halides of Tl or Pb, HSE06's gap with the coupling was 0.4 to 1.0 eV narrower than the measured one.", "Coordinates of k are in the reciprocal axes of the conventional cell.", "The remaining notes are on the crystal's structure and ground state.", "Without spin–orbit coupling, the gap in r²SCAN+rVV10 of a halide of Tl or Pb is typically about 10% too narrow."], "caution": "Some of these results are doubtful; see the notes after them.", "values": {"refractive_index_at_long_wavelengths": 1.98, "electronic_permittivity": 3.92, "refractive_index_at_589_nm": 2.07, "refractive_index_at_589_nm_by_polarisation": {"at 10° from a": 2.04, "along b": 2.05, "nearly perpendicular to the ab plane": 2.12}, "birefringence_at_long_wavelengths": 0.092, "birefringence_at_589_nm": 0.082, "abbe_number": 13, "onset_of_direct_absorption_at_1_per_μm_eV": 3.07, "onset_above_band_gap_eV": 0.05, "onset_of_direct_absorption_at_10_per_μm_eV": 3.14, "direct_absorption_at_589_nm_per_μm": 0, "efficiency_of_an_ideal_solar_cell_0.5_μm_thick_by_direct_absorption_percent": 3.6}, "structure": {"cell": {"a": 12.247, "b": 5.737, "c": 8.77, "beta": 116.36}, "sites": [["Tl", "4c", 0.2189, 0, 0.7205], ["Sb", "2a", 0, 0.9749, 0], ["Cl", "2a", 0, 0.3981, 0], ["Cl", "4c", 0.0411, -0.0061, 0.319], ["Cl", "4c", 0.2377, 0.0023, 0.1094]], "relaxed_in": "r²SCAN+rVV10", "starting_structure": "a calculated one from the Alexandria database"}, "ground_state": {"method": "r²SCAN+rVV10", "program": "dft", "energy_above_hull_meV_per_atom": 73, "magnetic_order": "none"}, "notes_on_the_results": {"notes": ["Every transition is moved up by 0.52 eV, which makes the least direct gap 3.07 eV, as in HSE06. The band gap in HSE06 is 3.02 eV, and without phonons nothing is absorbed between the two.", "The transition across r²SCAN+rVV10's least direct gap, at the zone-boundary point k = (0.5, 0.5, −0.5), is allowed: its Kane energy 2|p|²/m is 1.08 eV, as a mean over polarisations.", "Some polarisation reaches 1 per μm at 3.07 eV, and at 4.17 eV all of them do, a spread of 1.10 eV. The first polarisation lies along b and the last at 4° from a, 90° apart.", "Up to 10 eV, the mean ε₂, smoothed by 0.1 eV, has peaks of 1.2 at 3.2 eV, 3.9 at 5.0 eV and 7.4 at 6.4 eV.", "Sunlight (AM1.5G) offers 1.8 mA/cm² above the band gap of 3.02 eV, of which a film 500 nm thick on a mirror, with no reflection at its front, absorbs 1.5 by direct transitions. With only the radiative loss of a perfect absorber with that gap, a film's efficiency would be 3.6%.", "Spin–orbit coupling, which is left out, narrows the least direct gap by 0.06 eV, and may move the onsets by as much.", "The remaining notes are on the crystal's structure and ground state.", "The crystal lies 73 meV per atom above another structure of this formula, one built by analogy with a form of K₂SbCl₅, in space group P2_1/c."]}, "run_times": {"this_property": ["HSE06 single point with band energies (8 atoms, 36 k-points, bands at 5 k-points): 18 s on 16 vCPUs (Intel Xeon).", "r²SCAN+rVV10 single point with independent-particle optics (8 atoms, 60 k-points, 86 bands, k·p interpolation between the k-points): 69 s on 4 vCPUs (Intel Xeon).", "r²SCAN+rVV10 single point with independent-particle optics (8 atoms, 60 k-points, 1 k-point for the optics, 20 empty bands): 54 s on 4 vCPUs (Intel Xeon).", "Together these used 13 vCPU-minutes."]}}